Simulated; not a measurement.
{"series": "The B–Mo system: Hall coefficients", "what_changes": "the structure, and the share of Mo where the formulas differ", "about": "These values are gathered from the members' own records, and the series may have further members that aren't given here. A pair of members is compared in the methods that have both. The methods disagree on it if two put it in opposite orders, each by more than any stated margin, and it's otherwise too close to tell if one is within that margin. Signs are counted likewise. A percentage is null where the mean size is within the margin. Agreement between methods doesn't show that they're right.", "quantities": [{"quantity": "the mean weak-field Hall coefficient at 295 K, for equal mean free paths, in 1e-10 m³/C", "methods_and_checks": ["Plane-wave PAW DFT, on perfect crystals at zero pressure, some of which may really be disordered, or stable only at another pressure or temperature. The main method is r²SCAN. Every method takes the main one's 0 K lattice. The transport is semiclassical, and the scattering isn't calculated: all states are assumed to have equal paths. The mean is a third of the Hall tensor's trace, and is negative for electrons. Our Hall coefficients missed their lab check, which was fixed beforehand for equal paths. In 15 nonmagnetic compounds at room temperature, two of them silicides and none an aluminide, the main method's differed from the measured ones by a median 59%, with one sign wrong, and 5 of 14 elements' signs were wrong too. For equal times the compounds' differed by 57%, with no sign wrong. With the phonons' own scattering they differed by 39%, with no sign wrong, in the 14 that gave a value. Most of the measurements are of films or were read off figures, and three doubtful ones were left out. Other studies of three of our worst misses, which we looked for only afterwards, differ from those used by up to tenfold and lie nearer to ours, so these figures may overstate our errors up to twofold."], "members": [{"member": "MoB (Cmcm)", "note": "In HSE06 the program warned of a possible lower state, with a gap or unpaired spins, though true metals can get that warning too. None was searched for.", "r²SCAN": -0.865, "PBEsol": -0.959, "LAK": -0.791, "HSE06": -0.727, "r²SCAN with spin–orbit coupling": -0.856}, {"member": "MoB (I4_1/amd)", "note": "In HSE06 the program warned of a possible lower state, with a gap or unpaired spins, though true metals can get that warning too. None was searched for.", "r²SCAN": -1.15, "PBEsol": -1.32, "LAK": -0.994, "HSE06": -0.938, "r²SCAN with spin–orbit coupling": -1.21}, {"member": "Mo3B2 (P4/mbm)", "note": "In HSE06 the program warned of a possible lower state, with a gap or unpaired spins, though true metals can get that warning too. None was searched for.", "r²SCAN": -1.17, "PBEsol": -1.25, "LAK": -1.07, "HSE06": -1.04, "r²SCAN with spin–orbit coupling": -1.13}, {"member": "Mo2B (I4/mcm)", "note": "In HSE06 the program warned of a possible lower state, with a gap or unpaired spins, though true metals can get that warning too. None was searched for. Its lattice has imaginary harmonic phonons at 295 K in r²SCAN, of up to 19i meV. Whether the real crystal keeps this structure wasn't calculated. In r²SCAN the program warned that its phonons hadn't converged with their meshes.", "r²SCAN": -1.16, "PBEsol": -0.895, "LAK": -1.76, "HSE06": -2.01, "r²SCAN with spin–orbit coupling": -1.17}], "agreement": {"margin": 0.05, "all methods": {"on_each_member's_sign": {"agree": 4, "disagree": 0}, "on_each_pair's_order": {"agree": 2, "disagree": 4}}, "PBEsol against r²SCAN": {"on_each_member's_sign": {"agree": 4, "disagree": 0}, "on_each_pair's_order": {"agree": 2, "disagree": 1, "too_close_to_tell": 3}, "mean_difference": -0.0198, "mean_absolute_difference_as_percent_of_the_mean_size": 14.0, "mean_absolute_difference_in_changes_between_members_as_percent_of_their_mean_size": 142.6}, "LAK against r²SCAN": {"on_each_member's_sign": {"agree": 4, "disagree": 0}, "on_each_pair's_order": {"agree": 3, "disagree": 0, "too_close_to_tell": 3}, "mean_difference": -0.0675, "mean_absolute_difference_as_percent_of_the_mean_size": 21.4, "mean_absolute_difference_in_changes_between_members_as_percent_of_their_mean_size": 248.0}, "HSE06 against r²SCAN": {"on_each_member's_sign": {"agree": 4, "disagree": 0}, "on_each_pair's_order": {"agree": 3, "disagree": 0, "too_close_to_tell": 3}, "mean_difference": -0.0925, "mean_absolute_difference_as_percent_of_the_mean_size": 30.6, "mean_absolute_difference_in_changes_between_members_as_percent_of_their_mean_size": 345.3}, "r²SCAN with spin–orbit coupling against r²SCAN": {"on_each_member's_sign": {"agree": 4, "disagree": 0}, "on_each_pair's_order": {"agree": 3, "disagree": 0, "too_close_to_tell": 3}, "mean_difference": -0.00525, "mean_absolute_difference_as_percent_of_the_mean_size": 2.7, "mean_absolute_difference_in_changes_between_members_as_percent_of_their_mean_size": 34.5}}}, {"quantity": "the mean weak-field Hall coefficient at 295 K, for equal relaxation times, in 1e-10 m³/C", "methods_and_checks": ["Plane-wave PAW DFT, on perfect crystals at zero pressure, some of which may really be disordered, or stable only at another pressure or temperature. The main method is r²SCAN. Every method takes the main one's 0 K lattice. The transport is semiclassical, and the scattering isn't calculated: all states are assumed to have equal times. The mean is a third of the Hall tensor's trace, and is negative for electrons. Our Hall coefficients missed their lab check, which was fixed beforehand for equal paths. In 15 nonmagnetic compounds at room temperature, two of them silicides and none an aluminide, the main method's differed from the measured ones by a median 59%, with one sign wrong, and 5 of 14 elements' signs were wrong too. For equal times the compounds' differed by 57%, with no sign wrong. With the phonons' own scattering they differed by 39%, with no sign wrong, in the 14 that gave a value. Most of the measurements are of films or were read off figures, and three doubtful ones were left out. Other studies of three of our worst misses, which we looked for only afterwards, differ from those used by up to tenfold and lie nearer to ours, so these figures may overstate our errors up to twofold."], "members": [{"member": "MoB (Cmcm)", "note": "In HSE06 the program warned of a possible lower state, with a gap or unpaired spins, though true metals can get that warning too. None was searched for.", "r²SCAN": -1.22, "PBEsol": -1.24, "LAK": -1.2, "HSE06": -1.14, "r²SCAN with spin–orbit coupling": -1.2}, {"member": "MoB (I4_1/amd)", "note": "In HSE06 the program warned of a possible lower state, with a gap or unpaired spins, though true metals can get that warning too. None was searched for.", "r²SCAN": -0.895, "PBEsol": -0.945, "LAK": -0.851, "HSE06": -0.813, "r²SCAN with spin–orbit coupling": -0.935}, {"member": "Mo3B2 (P4/mbm)", "note": "In HSE06 the program warned of a possible lower state, with a gap or unpaired spins, though true metals can get that warning too. None was searched for.", "r²SCAN": -1.65, "PBEsol": -1.74, "LAK": -1.57, "HSE06": -1.47, "r²SCAN with spin–orbit coupling": -1.66}, {"member": "Mo2B (I4/mcm)", "note": "In HSE06 the program warned of a possible lower state, with a gap or unpaired spins, though true metals can get that warning too. None was searched for. Its lattice has imaginary harmonic phonons at 295 K in r²SCAN, of up to 19i meV. Whether the real crystal keeps this structure wasn't calculated. In r²SCAN the program warned that its phonons hadn't converged with their meshes.", "r²SCAN": -1.83, "PBEsol": -1.53, "LAK": -2.45, "HSE06": -2.66, "r²SCAN with spin–orbit coupling": -1.96}], "agreement": {"margin": 0.05, "all methods": {"on_each_member's_sign": {"agree": 4, "disagree": 0}, "on_each_pair's_order": {"agree": 5, "disagree": 1}}, "PBEsol against r²SCAN": {"on_each_member's_sign": {"agree": 4, "disagree": 0}, "on_each_pair's_order": {"agree": 5, "disagree": 1}, "mean_difference": 0.035, "mean_absolute_difference_as_percent_of_the_mean_size": 8.2, "mean_absolute_difference_in_changes_between_members_as_percent_of_their_mean_size": 37.1}, "LAK against r²SCAN": {"on_each_member's_sign": {"agree": 4, "disagree": 0}, "on_each_pair's_order": {"agree": 6, "disagree": 0}, "mean_difference": -0.119, "mean_absolute_difference_as_percent_of_the_mean_size": 13.7, "mean_absolute_difference_in_changes_between_members_as_percent_of_their_mean_size": 65.7}, "HSE06 against r²SCAN": {"on_each_member's_sign": {"agree": 4, "disagree": 0}, "on_each_pair's_order": {"agree": 6, "disagree": 0}, "mean_difference": -0.122, "mean_absolute_difference_as_percent_of_the_mean_size": 20.9, "mean_absolute_difference_in_changes_between_members_as_percent_of_their_mean_size": 93.7}, "r²SCAN with spin–orbit coupling against r²SCAN": {"on_each_member's_sign": {"agree": 4, "disagree": 0}, "on_each_pair's_order": {"agree": 6, "disagree": 0}, "mean_difference": -0.04, "mean_absolute_difference_as_percent_of_the_mean_size": 3.6, "mean_absolute_difference_in_changes_between_members_as_percent_of_their_mean_size": 14.8}}}, {"quantity": "the mean weak-field Hall coefficient at 295 K, for the phonons' own scattering, in 1e-10 m³/C", "methods_and_checks": ["Plane-wave PAW DFT, on perfect crystals at zero pressure, some of which may really be disordered, or stable only at another pressure or temperature. The main method is r²SCAN. The linearised Boltzmann equation was solved at 295 K, at each functional's own 0 K lattice and without spin–orbit coupling, with harmonic phonons and their couplings from density-functional perturbation theory. It leaves out thermal expansion, anharmonicity, defects and all other scattering. The mean is a third of the Hall tensor's trace, and is negative for electrons. Our Hall coefficients missed their lab check, which was fixed beforehand for equal paths. In 15 nonmagnetic compounds at room temperature, two of them silicides and none an aluminide, the main method's differed from the measured ones by a median 59%, with one sign wrong, and 5 of 14 elements' signs were wrong too. For equal times the compounds' differed by 57%, with no sign wrong. With the phonons' own scattering they differed by 39%, with no sign wrong, in the 14 that gave a value. Most of the measurements are of films or were read off figures, and three doubtful ones were left out. Other studies of three of our worst misses, which we looked for only afterwards, differ from those used by up to tenfold and lie nearer to ours, so these figures may overstate our errors up to twofold."], "members": [{"member": "MoB (Cmcm)", "note": "In HSE06 the program warned of a possible lower state, with a gap or unpaired spins, though true metals can get that warning too. None was searched for.", "r²SCAN": -1.1, "PBEsol": -1.1, "RPBE": -1.15}, {"member": "MoB (I4_1/amd)", "note": "In HSE06 the program warned of a possible lower state, with a gap or unpaired spins, though true metals can get that warning too. None was searched for.", "r²SCAN": -0.992}, {"member": "Mo2B (I4/mcm)", "note": "In HSE06 the program warned of a possible lower state, with a gap or unpaired spins, though true metals can get that warning too. None was searched for. Its lattice has imaginary harmonic phonons at 295 K in r²SCAN, of up to 19i meV. Whether the real crystal keeps this structure wasn't calculated. In r²SCAN the program warned that its phonons hadn't converged with their meshes. There's no value in r²SCAN."}]}, {"quantity": "the transverse magnetoresistance at 295 K, in 10 T and for a path of 10 nm, in %", "methods_and_checks": ["Plane-wave PAW DFT, on perfect crystals at zero pressure, some of which may really be disordered, or stable only at another pressure or temperature. The main method is r²SCAN. Every method takes the main one's 0 K lattice. The transport is semiclassical, and the scattering isn't calculated: all states are assumed to have equal paths. It's a mean over three axes at right angles, and has no lab check."], "members": [{"member": "MoB (Cmcm)", "note": "In HSE06 the program warned of a possible lower state, with a gap or unpaired spins, though true metals can get that warning too. None was searched for.", "r²SCAN": 0.77, "PBEsol": 0.84, "LAK": 0.74, "HSE06": 0.74, "r²SCAN with spin–orbit coupling": 0.77}, {"member": "MoB (I4_1/amd)", "note": "In HSE06 the program warned of a possible lower state, with a gap or unpaired spins, though true metals can get that warning too. None was searched for.", "r²SCAN": 1.2, "PBEsol": 1.3, "LAK": 1.2, "HSE06": 1.1, "r²SCAN with spin–orbit coupling": 1.1}, {"member": "Mo3B2 (P4/mbm)", "note": "In HSE06 the program warned of a possible lower state, with a gap or unpaired spins, though true metals can get that warning too. None was searched for.", "r²SCAN": 1.9, "PBEsol": 1.8, "LAK": 1.8, "HSE06": 1.7, "r²SCAN with spin–orbit coupling": 2.5}, {"member": "Mo2B (I4/mcm)", "note": "In HSE06 the program warned of a possible lower state, with a gap or unpaired spins, though true metals can get that warning too. None was searched for. Its lattice has imaginary harmonic phonons at 295 K in r²SCAN, of up to 19i meV. Whether the real crystal keeps this structure wasn't calculated. In r²SCAN the program warned that its phonons hadn't converged with their meshes.", "r²SCAN": 2.0, "PBEsol": 1.9, "LAK": 2.2, "HSE06": 2.0, "r²SCAN with spin–orbit coupling": 1.6}], "agreement": {"margin": 0.01, "all methods": {"on_each_member's_sign": {"agree": 4, "disagree": 0}, "on_each_pair's_order": {"agree": 5, "disagree": 1}}, "PBEsol against r²SCAN": {"on_each_member's_sign": {"agree": 4, "disagree": 0}, "on_each_pair's_order": {"agree": 6, "disagree": 0}, "mean_difference": -0.0075, "mean_absolute_difference_as_percent_of_the_mean_size": 6.3, "mean_absolute_difference_in_changes_between_members_as_percent_of_their_mean_size": 17.5}, "LAK against r²SCAN": {"on_each_member's_sign": {"agree": 4, "disagree": 0}, "on_each_pair's_order": {"agree": 6, "disagree": 0}, "mean_difference": 0.0175, "mean_absolute_difference_as_percent_of_the_mean_size": 5.6, "mean_absolute_difference_in_changes_between_members_as_percent_of_their_mean_size": 21.2}, "HSE06 against r²SCAN": {"on_each_member's_sign": {"agree": 4, "disagree": 0}, "on_each_pair's_order": {"agree": 6, "disagree": 0}, "mean_difference": -0.0825, "mean_absolute_difference_as_percent_of_the_mean_size": 5.6, "mean_absolute_difference_in_changes_between_members_as_percent_of_their_mean_size": 15.3}, "r²SCAN with spin–orbit coupling against r²SCAN": {"on_each_member's_sign": {"agree": 4, "disagree": 0}, "on_each_pair's_order": {"agree": 5, "disagree": 1}, "mean_difference": 0.025, "mean_absolute_difference_as_percent_of_the_mean_size": 18.7, "mean_absolute_difference_in_changes_between_members_as_percent_of_their_mean_size": 70.6}}}]}